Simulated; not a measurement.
{"formula": "Sr2YGaS5", "space_group": "Cmc2_1", "property": "spin–orbit splittings at the band edges", "method": {"name": "r²SCAN with spin–orbit coupling", "program": "dft", "known_error": "In our tests on 11 semiconductors with no atom heavier than tellurium, r²SCAN's split-off energies were typically 5% under the measured ones (in Carrier and Wei, arXiv:cond-mat/0403409), while its gaps are usually too narrow, and its spin splittings have had only one test against measurement (Sakano et al., arXiv:1205.3005)."}, "notes": ["The bands, and so the gap, were made self-consistent with spin–orbit coupling, with no atom moved.", "The remaining notes are on the crystal's structure and ground state.", "The gap in r²SCAN is typically 20 to 30% too narrow, by our tests."], "caution": "Some of these results are doubtful; see the notes after them.", "structure": {"cell": {"a": 3.94, "b": 17.787, "c": 12.364}, "sites": [["Sr", "4a", 0, 0.1158, 0], ["Sr", "4a", 0, 0.126, 0.3568], ["Y", "4a", 0, 0.2069, 0.6545], ["Ga", "4a", 0, 0.4439, 0.2515], ["S", "4a", 0, 0.0438, 0.6482], ["S", "4a", 0, 0.2935, 0.0069], ["S", "4a", 0, 0.319, 0.3097], ["S", "4a", 0, 0.3542, 0.6755], ["S", "4a", 0, 0.4975, 0.9094]], "relaxed_in": "r²SCAN", "starting_structure": "a calculated one from the Alexandria database"}, "values": {"r²SCAN_gap_without_the_coupling_eV": 2.23, "r²SCAN_gap_with_the_coupling_eV": 2.22, "valence_top_at": "Γ", "conduction_bottom_at": "Γ", "valence_spin_splitting_meV": 0, "valence_spin_splitting_coefficient_α_eV_Å": "under 0.05", "conduction_spin_splitting_meV": 0, "conduction_spin_splitting_coefficient_α_eV_Å": "under 0.05"}, "ground_state": {"method": "r²SCAN", "program": "dft", "energy_above_hull_meV_per_atom": 19, "magnetic_order": "none"}, "notes_on_the_results": {"notes": ["Without the coupling, the valence edge at Γ has three levels within 113 meV. With it, the second pair of levels there lies 102 meV lower than the first, and the third 153 meV lower. The closest fit to one threefold level has a split-off energy of 68 meV. That doesn't count as a value, since without the coupling another level lies only 167 meV beyond them, and may be among those pairs.", "Without the coupling, the conduction edge isn't a threefold level that lies clear of the other bands, so it gets no split-off energy.", "Spins at the valence edge: the band's two branches lie within 1 meV of each other. Near Γ they have no splitting that is linear in k, or one with a coefficient under 0.05 eV Å. The fit gives about 0.047, which is too small to be resolved here.", "Spins at the conduction edge: the band's two branches lie within 1 meV of each other. Near Γ they have no splitting that is linear in k, or one with a coefficient under 0.05 eV Å. The fit gives about 0.018, which is too small to be resolved here."]}, "run_times": {"this_property": ["r²SCAN+SOC single point with band energies (18 atoms, 24 k-points, with a search for the band edges over many further k-points): 2.1 min on 16 vCPUs (AMD EPYC)."]}}